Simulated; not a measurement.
{"formula": "Ag2SiP2", "space_group": "I-42d", "property": "band gap under pressure", "method": {"name": "r²SCAN, from cells of slightly less and more volume with the shape and atoms relaxed, at 0 K", "program": "dft", "known_error": "In our tests of r²SCAN on nine mostly stiff crystals without moments, the gap's dE/d ln V was on average 1.0 eV from the measured one and its dE/dP 7 meV per GPa, though a soft crystal's error per GPa can be many times that."}, "caution": "The crystal's structure or ground state is in some doubt; see the notes after the results.", "structure": {"cell": {"a": 6.562, "c": 8.524}, "sites": [["Ag", "8d", 0.4483, 0.25, 0.125], ["Si", "4a", 0, 0, 0], ["P", "8d", 0.8302, 0.25, 0.125]], "relaxed_in": "r²SCAN", "starting_structure": "a calculated one from the Materials Project"}, "values": {"gap_slope_with_pressure_meV_per_GPa": -41.1, "gap_slope_with_log_volume_eV": 3.87, "least_direct_gap_slope_with_log_volume_eV": 4.13, "hydrostatic_bulk_modulus_GPa": 94.2}, "ground_state": {"method": "r²SCAN", "program": "dft", "energy_above_hull_meV_per_atom": 0, "band_gap_eV": 0.36, "magnetic_order": "none"}, "notes_on_the_results": {"notes": ["With 1% less and more volume (steps of 0.01 in ln V), and the shape and atoms relaxed, the pressure changes by +0.96 and −0.92 GPa, which is a bulk modulus of 94.2 GPa. Each 1% of volume changes a by 0.34% and c by 0.32%.", "The r²SCAN gap changes by −39 meV when squeezed and by +38 meV when stretched, so dE/d ln V is 3.87 eV and dE/dP is −41.1 meV per GPa.", "The least direct gap changes by −42 meV when squeezed and by +41 meV when stretched, so its dE/d ln V is 4.13 eV and its dE/dP is −43.8 meV per GPa.", "The remaining notes are on the crystal's structure and ground state.", "In r²SCAN, a gap as narrow as this crystal's is often half the real one, or less."]}, "run_times": {"this_property": ["r²SCAN relaxation in a fixed cell, 5 runs (10 atoms, 192 k-points): from 16 s (1 step) to 38 s (4 steps) on 4 vCPUs (AMD EPYC), summing to 2.0 min.", "r²SCAN single point with band energies, 3 runs (10 atoms, 5×5×5 k-mesh, bands at 38 k-points): 15 to 19 s each on 4 vCPUs (AMD EPYC), summing to 52 s.", "Together these used 12 vCPU-minutes."]}}